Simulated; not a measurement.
{"formula": "Sr4O(SeO3)Se2", "space_group": "Pm", "property": "point defect", "of": {"defect": "O vacancy", "site": ["O", "1a", 0.8819, 0, 0.5886]}, "method": {"name": "r²SCAN supercell at one k-point, searched from several starting structures in PBEsol, corrected for its size, and set against HSE06's band edges", "program": "VASP 6.6.1, with our DFT code for the band edges and the permittivity, and pydefect 0.10.1 for the correction", "known_error": "Seven anion vacancies' levels were 0.6 eV from measured ones on average; formation energies were 0.5 eV off for Schottky and Frenkel pairs, nearly all in halides, and a like calculation of neutral oxygen vacancies was 0.8 eV off."}, "notes": ["The remaining notes are on the crystal's structure and ground state.", "The gap in r²SCAN is typically 20 to 30% too narrow, by our tests."], "caution": "Some of these results are doubtful; see the notes after them.", "structure": {"cell": {"a": 4.202, "b": 9.215, "c": 6.625, "beta": 108.35}, "sites": [["Sr", "1a", 0, 0, 0], ["Sr", "1b", 0.0506, 0.5, 0.0975], ["Sr", "2c", 0.7482, 0.2758, 0.4988], ["O", "1a", 0.8819, 0, 0.5886], ["O", "1b", 0.6701, 0.5, 0.332], ["O", "2c", 0.1809, 0.1422, 0.3557], ["Se", "1a", 0.2561, 0, 0.5379], ["Se", "2c", 0.4516, 0.2586, 0.8931]], "relaxed_in": "r²SCAN", "starting_structure": "a calculated one from the Alexandria database"}, "values": {"host_band_gap_eV": 3.35, "stable_charges": [1, 0, -2, -4], "further_charges_may_be_stable": true, "transition_levels": [{"charges": "+1/0", "above_valence_band_eV": 0.48, "below_conduction_band_eV": 2.87}, {"charges": "0/-2", "above_valence_band_eV": 2.02, "below_conduction_band_eV": 1.33}, {"charges": "-2/-4", "above_valence_band_eV": 2.16, "below_conduction_band_eV": 1.19}], "formation_energy_with_fermi_level_at_valence_band_top_eV": {"+2": 0.34, "+1": 0.24, "0": 0.71, "-1": 2.83, "-2": 4.76, "-3": 7.05, "-4": 9.08}, "formation_energy_with_fermi_level_in_mid_gap_eV": 0.71, "growth_for_these_energies": {"favours_the_defect": "most", "chemical_potentials_from_elements_at_0_K_eV": {"O": -1.84}, "in_equilibrium_with": ["the phases into which the crystal would decompose, in its place", "solid SrSe from the Materials Project", "solid SrSeO₃ from the Materials Project"]}, "unpaired_electrons": {"+1": 1, "0": 0, "-2": 0, "-4": 0}, "capture_of_a_carrier": {"charge_before": -2, "captures": "hole", "zero_phonon_line_eV": 1.93, "relaxation_energy_eV": 0.95, "mean_phonon_energy_meV": 19, "huang_rhys_factor": 50.1, "classical_barrier_to_nonradiative_capture_eV": 0.26, "emission_peak_if_radiative_eV": 0.99, "emission_width_at_300_K_eV": 0.53}}, "ground_state": {"method": "r²SCAN", "program": "our DFT code", "energy_above_hull_meV_per_atom": 116, "magnetic_order": "none"}, "notes_on_the_results": {"notes": ["Charges from +2 to −4 were calculated, in a supercell of 55 atoms whose images lie 11.3 Å apart. There, at one mean-value k-point, away from Γ, VASP relaxed 15 defect structures with PBEsol, and then, with r²SCAN, the best at each charge that the defect held. A relaxation stops, often at its first step in the second functional, once it is predicted to gain under 4 meV more in the first or 8 meV in the second, and that gain is counted. One that runs out of steps may have up to 50 meV left. The size correction (after Kumagai and Oba) uses a static permittivity of 11.5 to 14.8 by axis. Of three sites it is on the one that is lowest at a charge of 0, by 0.45 and 2.78 eV in PBEsol. Its other charges were started only there, and on another site its levels may differ.", "Aligned by the mean electrostatic potential, HSE06's valence-band top lies 0.34 eV below r²SCAN's, and its conduction-band bottom 0.14 eV above r²SCAN's, whose gap is 2.87 eV with the supercell's settings. Unless it is said below, a deep level stays put while those edges move, so its depth changes by that edge's shift.", "The level (0/−2) takes more than one electron at once, but there the charge −1 lies 0.09 eV higher, so near that a negative U isn't shown. The level (−2/−4) takes more than one electron at once (negative U), and there the charge −3 lies 0.13 eV higher.", "At a charge of 0, its nearest Se (at first 1.71 Å away) moves about 0.25 Å inwards. At a charge of +1, with one unpaired electron and 34% of the atoms' spin on one Se, its nearest Se (at first 1.71 Å away) moves about 0.3 Å inwards. At a charge of −2, its nearest Se (at first 1.71 Å away) moves about 0.15 Å inwards. At a charge of −4, one O atom nearby moves 1.1 Å away from the site, and then has 4 Sr at 2.31 to 2.38 Å, while 2 other O atoms move 0.6 to 0.7 Å.", "These energies put the crystal 116 meV per atom above its competing phases of other formulas, so it is taken as level with them, which narrows the chemical potentials' range or fixes them.", "At a charge of −2 the defect can capture a hole from the valence-band top, which frees 1.93 eV. The atoms then move, by 10.5 amu^½ Å in mass-weighted distance, and give 0.95 eV to phonons, so the emission peaks at 0.99 eV. By the forces that set off that motion, the phonons' mean energy is 19 meV, and so the Huang–Rhys factor is 50. That makes the band 0.31 eV wide at half its height in the cold, and 0.53 eV at 300 K. The two states' parabolas cross 0.26 eV up, which is the classical barrier to capture without light. Any error in HSE06's gap passes into these energies. This capture is at the level (−1/−2), 1.93 eV above the valence-band top and 1.42 eV below the conduction-band bottom. That isn't among the levels above, since the state at a charge of −1 misses being stable by 0.09 eV where it comes nearest. In that state, with one unpaired electron and 86% of the atoms' spin on two Se and one O, its nearest Se (at first 1.71 Å away) moves about 0.35 Å inwards. Stiff modes rule the phonons' mean energy, so the Huang–Rhys factor is a lower bound. The hole is taken from its band's edge, though by this method it first traps itself in this crystal, by 0.35 eV, which would lower the zero-phonon line by as much. In our tests in GaN, this method's emission peaks were 0.15 to 0.9 eV too low.", "O₂ is taken as no richer than at 1000 K and 1 bar, and all else is at 0 K. With the Fermi level less than 1.08 eV below the conduction-band bottom its energy is below zero, so it would form until it had pushed the Fermi level back. No growth is in equilibrium with so unstable a crystal. Its own atoms' chemical potentials are on average 0.12 eV higher than those that are used, and one element's may be many times that, which would shift the formation energies, but not the levels.", "By this method, the last hole at a charge of +1 is bound hardly more deeply, if at all, than one that traps itself in the perfect crystal, which gains 0.35 eV with its self-interaction avoided. So it may belong or pass to the host, and that charge may not be stable. Only the nearest neighbours are listed, so longer bonds may be left out. HSE06 often makes so wide a gap too narrow, by a few tenths of an eV or, in the widest, by over 2 eV, so levels may lie further from one edge or both than is given, and one just inside the true gap may be missed. The edges' error also passes into the formation energies of charged states, and of those with a shallow or localised carrier."]}, "run_times": {"this_property": ["Our DFT code, r²SCAN single point (11 atoms, 40 k-points): 14 s on 4 vCPUs (AMD EPYC).", "Our DFT code, HSE06 single point with band energies (11 atoms, 40 k-points, bands at 4 k-points): 97 s on 16 vCPUs (AMD EPYC).", "Our DFT code, r²SCAN single point with band energies (11 atoms, 90 k-points, bands at 4 k-points): 19 s on 4 vCPUs (AMD EPYC).", "Our DFT code, r²SCAN DFPT Γ-point phonons, permittivity and Born charges with their ground state (11 atoms, 60 k-points, further k-points of its own for the field's response): 40 s on 16 vCPUs (AMD EPYC).", "pydefect, finite-size charge corrections, 20 runs: 2 to 3 s each on 4 vCPUs, summing to 41 s.", "Its runs, timed or not, include those on the perfect crystal, and any on an element, but not those behind its hull of competing phases."]}}